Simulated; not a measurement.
{"formula": "Np2SnCl8", "space_group": "C2/m", "property": "Mössbauer parameters", "of": {"nucleus": "237Np"}, "method": {"name": "r²SCAN+rVV10", "program": "dft", "known_error": "In our tests its isomer shifts missed 6 measured ones by 6 mm/s on average, of a range of 92."}, "notes": ["The parameters are for atoms at rest. They are calculated with harder PAW data than usual. Velocities are for the γ ray of 59.54 keV. The coupling is eQVzz, for the ground level's tabulated quadrupole moment Q of +3886 mb (Stone, IAEA, INDC(NDS)-0833, 2021).", "The isomer shift is against NpAl₂, from the density at the nucleus by a straight line that is fitted to the measured shifts of 6 sites. So few sites, of which only one is in a metal, make the known error itself unsure. The one of Np(VI) was missed by 16 mm/s when it was left out of the fit. We haven't compared this nucleus's calculated couplings with measured ones.", "Spin–orbit coupling is left out, which can move the gradients at and beside Np and Sn. In our tests it moved some heavy elements' by next to nothing, and Bi's in Bi₂Se₃ by over half.", "The gradients are those of the magnetic state, whose order, uneven filling of the orbitals or slight distortion can give a site a gradient or an asymmetry that the structure's symmetry forbids.", "The remaining notes are on the crystal's structure and ground state.", "A partly filled 5f shell has several states in r²SCAN, and a calculation can end in one that is up to 0.1 eV per atom above the lowest, with another gap and another ranking of the magnetic orders.", "The ground state's moments on neptunium are the spins alone, without the orbital moments that spin–orbit coupling brings. The real moments on neptunium, and their order, may be quite different, or they may vanish.", "r²SCAN puts the filled 5f levels of neptunium too high and the empty ones too low, so the real gap may be much wider than r²SCAN's, as it was by 1.5 to 2 eV in our tests of three dioxides.", "With spin–orbit coupling a gap in r²SCAN+rVV10 is usually too narrow, so it needn't be nearer the real one than the gap without.", "r²SCAN+rVV10 can choose the wrong magnetic order, or give one to a crystal that really has none."], "caution": "The crystal's structure or ground state is in some doubt; see the notes after the results.", "structure": {"cell": {"a": 20.125, "b": 4.078, "c": 7.14, "beta": 88.08}, "sites": [["Np", "4i", 0.3378, 0, 0.6662], ["Sn", "2a", 0, 0, 0], ["Cl", "4i", 0.1087, 0, 0.5522], ["Cl", "4i", 0.1429, 0, 0.05], ["Cl", "4i", 0.2661, 0, 0.3164], ["Cl", "4i", 0.4785, 0, 0.7391]], "relaxed_in": "r²SCAN+rVV10", "starting_structure": "a calculated one from the Alexandria database"}, "values": {"sites": {"Np": {"isomer_shift_mm_per_s": 32, "quadrupole_coupling_mm_per_s": null}}}, "ground_state": {"method": "r²SCAN+rVV10", "program": "dft", "energy_above_hull_meV_per_atom": 67, "magnetic_order": "ferromagnetic", "kind_of_order_is_decided_in_this_method": false}, "notes_on_the_results": {"notes": ["At Np the calculation gives a quadrupole coupling eQVzz of −34.86 mm/s, from Vzz = −17.8 along b and η = 0.96, with Vzz in 10²¹ V/m².", "No quadrupole coupling is given as a value, since the f shell may be partly filled, and this calculation can't be relied on for which of its orbitals are filled.", "No hyperfine field is given, since at Np it usually comes mostly from the 5f electrons' orbital moment, which needs spin–orbit coupling.", "The remaining notes are on the crystal's structure and ground state.", "The magnetic order is undecided, since the lowest states are too close to rank with confidence.", "The gap depends on the order: in r²SCAN+rVV10 and on the same k-points, another state, with opposed spins and no net moment, has a gap that is 0.16 eV wider."]}, "run_times": {"this_property": ["r²SCAN+rVV10 single point with electric field gradients (11 atoms, 144 k-points, spin-polarised, 800 eV cutoff): 2.5 min on 16 vCPUs (Intel Xeon)."]}}